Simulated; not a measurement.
{"film": "amorphous Ta₂O₅", "guest": "Al", "method": "Plane-wave PAW DFT in our DFT code, at Γ, in fixed periodic cells with one added atom of the guest. Many starts were proposed by a learned potential, and r²SCAN found every structure here, with a cutoff of 330 eV, coarse grids and a held total spin. Energies are single points at those structures, with a free spin and the program's search for lower electronic states, in r²SCAN, r²SCAN+rVV10 and PBEsol at 570 eV, and in HSE06 and DD-PBE0 at 510 eV. (The cutoffs are smooth, and the program's warnings quote their upper ends, 10% higher.) Another method may prefer another site, spin or path than r²SCAN's. DD-PBE0 is PBE0 with 1/ε∞ of exact exchange, here 0.23. A full shell with a wide gap was tested for a magnetic state only in r²SCAN. There is no spin–orbit coupling, and no thermal or zero-point term. A cell's highest filled and lowest empty Kohn–Sham levels are given where they lie at the guest, shifted for its images, which can put them outside the gap.", "cells": "The film is modelled by 6 periodic cells, with no surface, which were chosen from 8 for a low energy and a wide gap. First the learned potential PET-MAD-S 1.6 quenched them from the melt at a median rate of about 70 K/ps, with springs to keep hot anions from pairing. r²SCAN, in an earlier build of our DFT code, then aged each by keeping whichever of over 100 local disturbances lowered it, and r²SCAN+rVV10 relaxed it to zero stress. This record uses 3 of them.", "check_against_measurements": "We found no measured energy of solution or charge level to check these against. Ten ions' bonds in silica, two silicate glasses and As₂Se₃ were a mean of 3.7% from those in X-ray absorption, and mostly too long, which missed our mark of 3%. The measured ions have compensating charges nearby, which these lack, and six are in a glass of another composition.", "known_errors": "Cells scatter by a median 0.14 eV, and in 10 trials another seed's first search moved the stablest energy by a mean of 0.15 eV (each about 6% of a typical one), and at worst by 0.65 eV. In cells four times as large, 9 energies at charge +1 moved by a mean of 0.02 eV (about 1%), 16 at +2 by 0.10 eV (2%), and 10 at higher charges by 0.25 eV (5%), and at worst by 0.53 eV. About a tenth of charged sites have a potential that is centred away from the guest, and can be further off. VASP's r²SCAN, at the same structures, differed from 21 energies of solution by a mean of 0.04 eV (1.5%). A search twice as hard found a site over 0.1 eV lower for 16 of 81 charges, and ended that much higher for 3. Real films have rarer and deeper sites, and other defects, than a few small cells do, and their density may differ.", "film_alone": {"atoms_in_a_cell": {"O": 75, "Ta": 30}, "density_g_per_cm3": 7.82, "r²SCAN_permittivity_at_Γ_as_a_median_of_three_cells": {"static": 22.33, "optical": 4.35}, "gap_at_Γ_eV": {"r²SCAN": 3.74, "r²SCAN+rVV10": 3.73, "PBEsol": 3.27, "HSE06": 4.81, "DD-PBE0": 5.39}}, "definitions": "An energy of solution is that of moving one atom from its own crystal (fcc Al, relaxed in each semilocal method on a dense mesh), or from the vacuum, to the lowest site found in a cell. Any electrons go to or from the middle of that method's gap. A real contact sets another Fermi level, and each eV higher adds the charge × 1 eV, so a negative energy needn't mean that the metal dissolves. A charge is the whole cell's, and needn't be the guest's oxidation state. Its images are corrected by Kumagai and Oba's scheme. Charges from 0 to +3 were tried. A learned potential relaxed over 100 starts in a cell, in its voids and its bonds, and at each charge r²SCAN relaxed the lowest few and some others. In cell 1 r²SCAN also started from low sites found there for Ni, Au and Sn. In cell 2 r²SCAN also started from low sites found there for Ni, Sn and V. In cell 3 r²SCAN also started from low sites found there for Ga, W and Mn. The guest replaces no atom, so a slow reaction with the film could end lower. A charge has values only if r²SCAN leaves no loose electron, hole or spin in the film in at least half of the cells, though the film's own bonds may take up or give a pair of electrons. A level under 0 or over the gap lies in a band. Two of the film's atoms count as bonded up to 0.33 Å over their covalent radii's sum, unless both are Si, Ge, B or P and they share two or more N, O or C neighbours. A bond is listed as broken or made only if their distance also changes by over 0.5 Å, and a metal's contacts with metals, Si or Ge aren't listed.", "stablest_charge_at_mid-gap": {"r²SCAN": "+3", "r²SCAN+rVV10": "+3", "PBEsol": "+3", "HSE06": "+3", "DD-PBE0": "+3"}, "its_mean_energy_of_solution_eV": {"from_its_crystal": {"r²SCAN": -5.49, "r²SCAN+rVV10": -5.6, "PBEsol": -5.02}, "from_the_free_atom": {"r²SCAN": -9.08, "r²SCAN+rVV10": -9.33, "PBEsol": -8.82, "HSE06": -9.44, "DD-PBE0": -9.36}}, "references'_moments_μB": {"the_free_atom": 1.0}, "methods_agree_on": {"the_sign_from_its_crystal": true, "the_sign_from_the_free_atom": true}, "by_charge": {"+3": {"mean_from_its_crystal_eV": {"r²SCAN": -5.49, "r²SCAN+rVV10": -5.6, "PBEsol": -5.02}, "mean_from_the_free_atom_eV": {"r²SCAN": -9.08, "r²SCAN+rVV10": -9.33, "PBEsol": -8.82, "HSE06": -9.44, "DD-PBE0": -9.36}, "r²SCAN_lowest_sites": {"cell 1": {"from_its_crystal_eV": -5.55, "charge_correction_in_that_eV": 0.55, "film's_bonds_changed": {"broken": {"Ta–O": 1}, "made": {"Ta–O": 1}}, "neighbours_Å": "O 1.76, O 1.76, O 1.77, O 1.79", "guest's_Bader_charge_e": 2.59, "cell's_moment_μB": 0, "atoms_within_3.6_Å_of_the_guest_xyz": "O -0.24 -1.72 -0.31; O -1.22 0.84 0.96; O 1.64 0.40 0.53; O -0.41 1.05 -1.38; O 0.50 -0.10 2.90; O 2.02 0.28 -2.17; Ta -1.65 2.47 -0.35; O 0.23 3.09 0.15; Ta -1.28 0.38 2.89; O -0.53 -1.01 -3.01; Ta -1.24 -2.29 -1.94; Ta 3.14 0.55 -0.77; Ta 0.32 0.88 -3.20; O -2.43 -1.03 2.28; Ta 2.42 0.32 2.50"}, "cell 2": {"from_its_crystal_eV": -5.08, "charge_correction_in_that_eV": 0.4, "film's_bonds_changed": {"broken": {"Ta–O": 7}, "made": {"Ta–O": 6}}, "neighbours_Å": "O 1.80, O 1.82, O 1.84, O 1.93, O 2.00, O 2.34", "guest's_Bader_charge_e": 2.61, "cell's_moment_μB": 0, "atoms_within_3.6_Å_of_the_guest_xyz": "O 0.56 -0.80 -1.52; O 1.16 -0.24 1.37; O -1.51 0.62 -0.85; O -1.20 -1.16 0.97; O 0.65 1.81 -0.56; O -0.88 1.29 1.74; Ta -1.15 2.62 -1.16; O 3.20 0.62 0.12; Ta -2.26 -0.06 2.36; O 0.63 -3.25 0.46; Ta 0.53 1.35 3.02; O 1.93 2.18 1.76; Ta -1.39 -3.08 0.76; O -2.79 -1.91 -0.79; Ta 2.51 2.43 -0.22; Ta 0.39 -0.95 -3.36; Ta -3.43 0.06 -1.03"}, "cell 3": {"from_its_crystal_eV": -5.85, "charge_correction_in_that_eV": 0.34, "film's_bonds_changed": {"broken": {"Ta–O": 6}, "made": {"Ta–O": 7}}, "neighbours_Å": "O 1.73, O 1.75, O 1.76, O 1.76, O 2.44", "guest's_Bader_charge_e": 2.59, "cell's_moment_μB": 0, "atoms_within_3.6_Å_of_the_guest_xyz": "O 1.71 0.26 0.12; O -0.84 1.44 0.52; O -0.57 -1.21 1.13; O -0.57 -0.80 -1.47; O 0.22 1.64 -1.80; Ta -0.58 -2.85 -0.79; Ta 0.02 3.03 -0.30; Ta -1.14 0.49 -2.94; Ta -1.18 -1.15 2.91; O 0.76 -3.32 0.44; O -2.76 0.59 -1.97; O -2.40 0.32 2.58; Ta 3.48 0.75 -0.04"}}}}, "charges_with_no_value": {"0": "In r²SCAN an electron lies in the film, away from the guest, in most or all of the cells.", "+1": "In r²SCAN an electron lies in the film, away from the guest, in most or all of the cells.", "+2": "In r²SCAN an electron lies in the film, away from the guest, in most or all of the cells."}, "run_times": ["the guest's starting places, by geometry alone, 3 runs: 5 to 6 s each on 4 vCPUs (AMD EPYC).", "relaxations with a learned potential, and not DFT, 24 runs (106 atoms): 5 to 23 s each on one shared H100.", "relaxations at each charge, in r²SCAN at the searches' cutoff, in our DFT code, 3 runs (106 atoms): 543 to 767 s each on 8 vCPUs (AMD EPYC).", "relaxations at each charge, in r²SCAN at the searches' cutoff, in our DFT code, 5 runs (106 atoms): 2 to 300 s each on 4 vCPUs (AMD EPYC, AMD EPYC 9755, Intel Xeon).", "single points in r²SCAN, then r²SCAN+rVV10, then PBEsol, with the search for lower states, in our DFT code, 6 runs (105 to 106 atoms): 105 to 272 s each on 8 vCPUs (AMD EPYC, Intel Xeon).", "single points in HSE06, then DD-PBE0, with the search for lower states, in our DFT code, 5 runs (105 to 106 atoms): 15 to 18 s each on one H200.", "relaxations of the film with the guest taken out, in r²SCAN at the searches' cutoff, in our DFT code, 3 runs (105 atoms): 89 to 249 s each on 4 vCPUs (AMD EPYC).", "single points in r²SCAN, with the search for lower states, in our DFT code, 2 runs (105 atoms): 87 to 155 s each on 8 vCPUs (AMD EPYC, Intel Xeon).", "single points in HSE06, then DD-PBE0, with the search for lower states, in our DFT code (106 atoms): 832 s on 16 vCPUs (Intel Xeon).", "the free atom in r²SCAN, in our DFT code (1 atoms): 227 s on 8 vCPUs (AMD EPYC).", "the free atom in r²SCAN+rVV10, in our DFT code (1 atoms): 298 s on 8 vCPUs (AMD EPYC).", "the free atom in PBEsol, in our DFT code (1 atoms): 52 s on 8 vCPUs (AMD EPYC).", "the free atom in HSE06, in our DFT code (1 atoms): 107 s on 8 vCPUs (AMD EPYC).", "the free atom in DD-PBE0, in our DFT code (1 atoms): 117 s on 8 vCPUs (AMD EPYC).", "the guest's own crystal, relaxed in r²SCAN, in our DFT code (1 atoms): 9 s on 8 vCPUs (AMD EPYC).", "the guest's own crystal, relaxed in r²SCAN+rVV10, in our DFT code (1 atoms): 8 s on 8 vCPUs (AMD EPYC).", "the guest's own crystal, relaxed in PBEsol, in our DFT code (1 atoms): 6 s on 8 vCPUs (AMD EPYC)."]}